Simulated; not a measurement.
{"formula": "BaHfCuAs3", "space_group": "Cmcm", "property": "plasma frequency and Fermi velocity", "method": {"name": "r²SCAN", "program": "The DFT code and BoltzTraP2 26.3.1", "known_error": "In our tests on 28 metals, its plasma frequencies missed the measured ones by 13% in the median and were mostly too high, most of all in the magnets Fe and FeSn, at 1.7 and 2.6 times the measured."}, "notes": ["BoltzTraP2 interpolated the bands from 918 irreducible k-points. The sums over the Fermi surface are at 300 K, without spin–orbit coupling. The plasma frequency is Drude's, unscreened. All electrons are taken to have one mean free path λ, which isn't calculated. Correlations that make electrons heavier are left out."], "values": {"plasma_frequency_eV": 2.03, "rms_fermi_velocity_1e5_m_per_s": 4.56, "resistivity_times_mean_free_path_1e-16_ohm_m2": 62.7, "lowest_plasma_frequency_eV": 0.86, "highest_plasma_frequency_eV": 2.47, "resistivity_times_mean_free_path_along_best_axis_1e-16_ohm_m2": 39.3, "resistivity_times_mean_free_path_along_worst_axis_1e-16_ohm_m2": 209}, "structure": {"cell": {"a": 4.142, "b": 15.726, "c": 8.859}, "sites": [["Ba", "4c", 0, 0.2475, 0.25], ["Hf", "4a", 0, 0, 0], ["Cu", "4c", 0, 0.4791, 0.25], ["As", "4c", 0, 0.9019, 0.25], ["As", "8f", 0, 0.3918, 0.598]], "relaxed_in": "r²SCAN", "starting_structure": "a calculated one from the Alexandria database"}, "ground_state": {"method": "r²SCAN", "program": "dft", "energy_above_hull_meV_per_atom": 20, "magnetic_order": "none"}, "notes_on_the_results": {"notes": ["The plasma frequency is 2.47 eV along c, 2.34 along a and 0.86 along b, with a root mean square of 2.03. On their own k-mesh, these sums have 0.18 states per eV and atom at the Fermi level.", "The resistivity times λ is 39.3 × 10⁻¹⁶ Ω m² along a, 56.7 along c and 209 along b, with a harmonic mean of 62.7."]}, "run_times": {"this_property": ["r²SCAN single point with band energies, 7 runs (12 atoms, 192 k-points): from 12 s (bands at 64 k-points) to 46 s (bands at 168 k-points) on 16 vCPUs, summing to 3.5 min.", "BoltzTraP2, band interpolation and Boltzmann transport, 4 runs (12 atoms, 6 bands): from 3 s (64 irreducible k-points) to 6 s (918 irreducible k-points) on 4 vCPUs (AMD EPYC), summing to 16 s.", "Together these used 57 vCPU-minutes."]}}